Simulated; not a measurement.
{"fragment": "SiClF2", "formula": "SiClF2", "face": "Ti₅Si₃(0001)", "about": "Part of a network of reactions for the thermal atomic layer deposition of Ti5Si3 on itself. The slab was cut from the crystal at rev-vdW-DF2's lattice (a = 7.444, c = 5.105 Å), and is 7.7 Å thick, with its lowest 53% of atoms held and Si and Ti outermost. In rev-vdW-DF2 it had the lowest surface energy of 13 endings of 3 low-index faces that aren't polar, each in its smallest cell, at chemical potentials midway between those of the film's equilibria with its two neighbouring solids. It's a magnet in rev-vdW-DF2, with up to 0.3 μB on an atom, and the learned potentials that proposed its structures take no spin. In rev-vdW-DF2's tests of this slab with Cl, CO and an adatom, a finer k-mesh than the energies' moved an energy of adsorption by up to 0.005 eV (0.2%), and more held layers by 0.08 eV (3.8%), where the percentages are of those energies' mean size. The moments lie in the slab's held underside, and the calculated crystal has none. They vary by a few μB a cell with the method and the k-mesh, at little cost in energy. r²SCAN+rVV10 would make the clean slab a stronger magnet, and 10 meV an atom lower than without spin, but that state isn't used.", "method": "Plane-wave PAW DFT. rev-vdW-DF2 made the structures and vibrations, from starts that learned potentials proposed, and r²SCAN+rVV10, optB88-vdW and RPBE are single points on those structures. optB88-vdW is close kin to rev-vdW-DF2, so their agreement shows little, and RPBE has no dispersion, so it binds large fragments too weakly. A star marks what is adsorbed. Each fragment is alone in its cell on a clean face, where a film that grows is crowded and rough. Energies are electronic, with no zero-point energy unless they say so. The slab is Ti54Si36, with its lowest 48 atoms held, in a cell of 1.44 nm² by 25 Å, with a dipole correction. Its k-mesh is 2×2 shifted for structures and 3×3 shifted for energies, which are extrapolated from a Gaussian smearing of 0.2 eV. Each energy had a search for lower electronic states. rev-vdW-DF2's also tested for a magnet, and the other methods have spin only where it found one. Free molecules and solids were relaxed in rev-vdW-DF2 too, in cells and meshes of their own, and each method has one cutoff for them and the slab. Atoms count as bonded within 1.22 times the sum of their covalent radii plus 0.1 Å, and hollows of different stacking aren't told apart. Wavenumbers are with the slab held still, so by the reduced mass the stretch of a bond to one of its atoms is too low, by up to about half where that atom is much the lighter.", "search": "The learned potential PET-MAD relaxed 112 starts, which were made by docking it at random sites. It then tried 64 changes to the lowest. Another learned potential relaxed 144 more starts. DFT relaxed 4 of the proposed structures.", "known_errors": ["Against 9 binding energies of H, O and small molecules on Ru, Rh and Ir, derived from measurements, the mean absolute error was 0.33 eV (29% of the mean size) in rev-vdW-DF2, 0.49 (43%) in r²SCAN+rVV10, 0.33 (29%) in optB88-vdW and 0.29 (25%) in RPBE. In rev-vdW-DF2, all of them were too strong. RPBE's error is mostly that of NH₃ and two alkanes, which it binds too weakly or not at all. In rev-vdW-DF2, 7 differences between them of over 0.2 eV (0.61 on average) were 25% off, and 100% had the right sign. So rev-vdW-DF2 missed our pass mark (0.2 eV and 25%, with differences under 50% off and 85% right in sign). Trends between faces are barely tested. No measured case had a halogen, a precursor or a large ligand, or was on Mo or a compound.", "A random 75 early fragments were searched again, about three times as hard and from another seed. In rev-vdW-DF2 that found a state over 0.1 eV lower (3% of a mean formation energy) in 6 of them, by at most 0.8 eV. The larger ones among them had had about 50 to 65 starts on PET-MAD, where later ones have 112."], "first_starts_that_became_something_else_on_PET-MAD": {"SiF2* + Cl*": 12, "SiClF* + F*": 10}, "formation_energy_eV": {"reaction": "2 HF(g) + SiH4(g) + HCl(g) → SiClF2* + 3.5 H2(g)", "rev-vdW-DF2": -5.32, "r²SCAN+rVV10": -5.61, "optB88-vdW": -5.42, "RPBE": -4.13, "range": "1.48 eV, 29% of their mean size (0.29 eV without RPBE)", "signs": "agree"}, "in_rev-vdW-DF2": {"bonded": "Si to 3 Ti; F to 1 Ti; Cl to 1 Ti", "bonds_to_the_slab_Å": {"Si2–Ti(s)": [2.65, 2.66, 2.66], "F3–Ti(s)": [2.29], "Cl4–Ti(s)": [2.61]}, "own_bonds_Å": {"F1–Si2": 1.61, "Si2–F3": 1.68, "Si2–Cl4": 2.17}, "bader_charge_e": -0.85, "bader_charges_e": {"F1": -0.85, "Si2": 1.58, "F3": -0.86, "Cl4": -0.72}, "work_function_eV": {"clean": 4.54, "with_it": 4.79}, "d_band_centre_of_the_bonded_atoms_when_clean_eV": 0.95, "moment_of_the_cell_μB": {"clean": 2.07, "with_it": 2.77}, "largest_move_of_a_slab_atom_Å": 0.15, "wavenumbers_cm-1": "66 87 94 120 151 183 203 242 345 415 672 822", "poses_and_their_eV_above_it_on_the_structures_mesh": [["Si to 3 Ti; F to 1 Ti; Cl to 1 Ti", 0.0], ["F to 1 Ti; Si to 3 Ti; Cl to 1 Ti", 0.0], ["Si to 3 Si and 3 Ti; F to 1 Ti; Cl to 1 Ti", 0.72]], "structure_Å": "F1 0.00 0.00 2.82; Si2 -0.08 1.21 1.75; F3 1.26 2.13 2.18; Cl4 -1.72 2.37 2.55; Ti(s) -0.12 -0.54 -0.25; Ti(s) -1.76 2.18 -0.06; Ti(s) 1.54 2.19 -0.10"}, "doubts": ["Some of these results are doubtful; see the notes after them."], "notes_on_the_results": {"doubts": ["It has no spin in r²SCAN+rVV10, which would make the slab a stronger magnet. Its energy includes rev-vdW-DF2's change with spin less the clean slab's, of -0.01 eV.", "It had the program's warning on its electronic state: unconfirmed state."]}, "run_times": ["a search for a fragment's poses with the learned potential PET-MAD (94 atoms): 777 s on 16 vCPUs (Intel Xeon).", "relaxations with a learned potential, and not DFT (94 atoms): 22 s on one shared H100.", "rev-vdW-DF2 relaxation of a slab, 5 runs (90 to 94 atoms): 360 to 1,480 s each on 16 vCPUs (AMD EPYC, Intel Xeon).", "rev-vdW-DF2 single point on a slab, with a search for lower electronic states, 5 runs (90 to 94 atoms): 38 to 9,352 s each on 16 vCPUs (AMD EPYC, Intel Xeon).", "r²SCAN+rVV10 single point on a slab, with a search for lower electronic states, 2 runs (90 to 94 atoms): 334 to 509 s each on 16 vCPUs (Intel Xeon).", "optB88-vdW single point on a slab, with a search for lower electronic states, 2 runs (90 to 94 atoms): 889 to 1,510 s each on 16 vCPUs (AMD EPYC).", "RPBE single point on a slab, with a search for lower electronic states, 2 runs (90 to 94 atoms): 1,175 to 3,078 s each on 16 vCPUs (AMD EPYC, Intel Xeon).", "rev-vdW-DF2 force constants of an adsorbate by finite differences in the DFT code (94 atoms): 2,418 s on 16 vCPUs (Intel Xeon)."]}